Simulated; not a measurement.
{"formula": "SrLaAuTe2Se", "space_group": "Cmcm", "property": "band gap", "method": {"name": "HSE06, without phonons or spin–orbit coupling, but for the values that name the coupling", "program": "dft", "known_error": "In our tests on 150 semiconductors to which it gave 1 to 4 eV, HSE06 missed the measured gap by 0.3 eV on average, and was up to about 1 eV too narrow in ionic ones."}, "notes": ["The change that spin–orbit coupling makes to the gap is from HSE06 made self-consistent with it.", "In our tests on 16 gaps under 4 eV, HSE06 with the coupling was 0.2 eV narrower than measured on average, and it can be 1 eV narrower in an ionic crystal."], "structure": {"cell": {"a": 4.422, "b": 14.616, "c": 11.108}, "sites": [["Sr", "4c", 0, 0.2649, 0.25], ["La", "4a", 0, 0, 0], ["Au", "4c", 0, 0.5269, 0.25], ["Te", "8f", 0, 0.3476, 0.5652], ["Se", "4c", 0, 0.9178, 0.25]], "relaxed_in": "r²SCAN+rVV10", "starting_structure": "a calculated one from the Open Quantum Materials Database"}, "values": {"band_gap_eV": 1.5, "gap_type": "direct", "valence_top_at": "Γ", "conduction_bottom_at": "Γ", "least_direct_gap_eV": 1.5, "band_gap_with_spin_orbit_eV": 1.34, "least_direct_gap_with_spin_orbit_eV": 1.34}, "ground_state": {"method": "r²SCAN+rVV10", "program": "dft", "energy_above_hull_meV_per_atom": 73, "band_gap_eV": 1.17, "band_gap_with_spin_orbit_eV": 1.04, "magnetic_order": "none"}, "run_times": {"this_property": ["HSE06 single point with band energies (12 atoms, 48 k-points, bands at 1 k-point): 46 s on 16 vCPUs (AMD EPYC).", "HSE06 single point (12 atoms, 12 k-points): 15 s on 16 vCPUs (AMD EPYC).", "HSE06+SOC single point (12 atoms, 12 k-points): 71 s on 16 vCPUs (AMD EPYC).", "Together these used 35 vCPU-minutes."]}}